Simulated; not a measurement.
{"formula": "SnO(SeO3)", "space_group": "Ima2", "property": "relaxed structure and formation energy", "method": {"name": "r²SCAN", "program": "dft", "known_error": "On oxides and halides in our tests, it missed measured formation enthalpies by 0.07 eV per atom and volumes by 1% on average. Its competing phases and elements may have used any of our builds. Put on one zero, their energies agreed within 0.13 meV per atom in nine of ten, but about one magnetic run in fifty ended in another state."}, "notes": ["A learned potential took the relaxation's first steps, and DFT finished it. No distortion of lower symmetry was looked for, except any that an order of spins or orbitals brings, so the crystal may be unstable against one.", "The values with spin–orbit coupling rest on a further run, with no atom moved. All the others leave it out.", "The hull is built from a list of measured and predicted phases of these elements, in the same method. Most of those were relaxed by a learned potential and then loosely by DFT, which in a few left the potential's cell as it was.", "A label such as O1 counts that element's sites, in the structure's order.", "Our list of phases has no other structure of this formula, so none was compared.", "The gap in r²SCAN is typically 20 to 30% too narrow, by our tests."], "structure": {"cell": {"a": 6.572, "b": 13.379, "c": 3.964}, "sites": [["Sn", "4b", 0.25, 0.1523, 0], ["Se", "4b", 0.25, 0.6145, 0.3028], ["O", "4b", 0.25, 0.0117, 0.7838], ["O", "4b", 0.25, 0.1911, 0.5015], ["O", "8c", 0.0583, 0.6394, 0.5833]], "relaxed_in": "r²SCAN", "before_relaxation": {"source": "a calculated one from the Open Quantum Materials Database", "space_group": "Ima2", "cell": {"a": 6.618, "b": 12.88, "c": 3.998}, "sites": [["Sn", "4b", 0.25, 0.1481, 0], ["Se", "4b", 0.25, 0.6229, 0.3022], ["O", "4b", 0.25, 0.0082, 0.7368], ["O", "4b", 0.25, 0.1898, 0.5004], ["O", "8c", 0.0588, 0.6375, 0.597]]}}, "values": {"formation_energy_eV_per_atom": -1.25, "energy_above_hull_meV_per_atom": 72, "cohesive_energy_eV_per_atom": 4.11, "band_gap_eV": 2.83, "gap_is_direct": false, "least_direct_gap_eV": 3.59, "density_g_per_cm3": 4.99, "volume_Å3_per_atom": 14.52, "magnetic_order": "none", "formation_energy_with_spin_orbit_eV_per_atom": -1.244, "band_gap_with_spin_orbit_eV": 2.84, "least_direct_gap_with_spin_orbit_eV": 3.59, "dimensions_of_bonding": 3, "is_polar": true, "nearest_neighbours_Å": {"Se–O": 1.69, "Sn–O": 2.04}, "neighbours": {"Sn": "6 O at 2.04 to 2.10 Å", "Se": "3 O (1 at 1.69 and 2 at 1.71 Å) [SeO₃ trigonal pyramid]", "O1": "1 Se at 1.69 Å and 1 Sn at 2.07 Å (Se–O–Sn 153°)", "O2": "3 Sn (1 at 2.04, 1 at 2.05 and 1 at 2.10 Å)", "O3": "1 Se at 1.71 Å and 1 Sn at 2.06 Å (Se–O–Sn 129°)"}, "shortest_distances_of_other_pairs_Å": {"Sn–Sn": 3.28}, "lowest_mixture_of_other_formulas": [{"formula": "Sn(SeO3)2", "space_group": "Pa-3", "share_of_atoms": 0.75, "formation_energy_eV_per_atom": -1.139, "structure_is_from": "the Materials Project"}, {"formula": "SnO2", "space_group": "P4_2/mnm", "share_of_atoms": 0.25, "formation_energy_eV_per_atom": -1.869, "structure_is_from": "the Materials Project"}], "energy_above_that_mixture_meV_per_atom": 72}, "notes_on_the_results": {"notes": ["Through its 6 O, Sn shares edges with 2 Sn, and corners with 2 Sn (Sn–O–Sn 151°) and 3 Se. Through its 3 O, Se shares corners with 3 Sn.", "The formation energy is relative to grey Sn, trigonal Se and O₂ molecules.", "No moments survive from a start with parallel spins.", "The band gap is indirect, from a point near k = (0.44, 0.5, 0.5) to the zone-boundary point k = (0, 1, 0). The least direct gap lies at the zone-boundary point k = (0, 1, 0). Here k is in the reciprocal axes of the conventional cell."]}, "run_times": {"relaxation_and_ground_state": ["The learned potential PET-MAD, first guess at the structure, which DFT may not use (12 atoms): 13 s on 4 vCPUs (AMD EPYC).", "r²SCAN single point, 3 runs (12 atoms): from 8 s (45 k-points) to 19 s (240 k-points) on 4 vCPUs (AMD EPYC), summing to 42 s.", "r²SCAN relaxation (12 atoms, 48 k-points, 8 steps): 21 s on 4 vCPUs (AMD EPYC).", "r²SCAN single point with band energies, 3 runs (12 atoms, 48 k-points): from 14 s (bands at 19 k-points) to 26 s (bands at 96 k-points) on 4 vCPUs (AMD EPYC), summing to 56 s.", "r²SCAN+SOC single point with band energies (12 atoms, 45 k-points, bands at 11 k-points): 8 s on 16 vCPUs (AMD EPYC).", "Together these used 11 vCPU-minutes."]}}